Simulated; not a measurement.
{"formula": "Li6Br5Cl", "space_group": "C2/m", "property": "relaxed structure and formation energy", "method": {"name": "r²SCAN", "program": "dft", "known_error": "On oxides and halides in our tests, it missed measured formation enthalpies by 0.07 eV per atom and volumes by 1% on average. Its competing phases and elements may have used any of our builds. Put on one zero, their energies agreed within 0.13 meV per atom in nine of ten, but about one magnetic run in fifty ended in another state."}, "notes": ["A learned potential took the relaxation's first steps, and DFT finished it. No distortion of lower symmetry was looked for, except any that an order of spins or orbitals brings, so the crystal may be unstable against one.", "The hull is built from a list of measured and predicted phases of these elements, in the same method. Most of those were relaxed by a learned potential and then loosely by DFT, which in a few left the potential's cell as it was.", "A label such as Li1 counts that element's sites, in the structure's order.", "The formation energy is relative to bcc Li, solid Br₂ and Cl₂ molecules.", "Our list of phases has no other structure of this formula, so none was compared.", "The gap of a halide in r²SCAN is typically 25 to 35% too narrow, by our tests."], "structure": {"cell": {"a": 6.643, "b": 11.509, "c": 6.639, "beta": 109.46}, "sites": [["Li", "4i", 0.2597, 0, 0.7446], ["Li", "8j", 0.2427, 0.3391, 0.7456], ["Br", "2a", 0, 0, 0], ["Br", "4g", 0, 0.3342, 0], ["Br", "4h", 0, 0.167, 0.5], ["Cl", "2d", 0, 0.5, 0.5]], "relaxed_in": "r²SCAN", "before_relaxation": {"source": "a calculated one from the Alexandria database", "space_group": "C2/m", "cell": {"a": 6.679, "b": 11.579, "c": 6.686, "beta": 109.58}, "sites": [["Li", "4i", 0.2591, 0, 0.7438], ["Li", "8j", 0.2429, 0.3394, 0.7452], ["Br", "2a", 0, 0, 0], ["Br", "4g", 0, 0.3342, 0], ["Br", "4h", 0, 0.1672, 0.5], ["Cl", "2d", 0, 0.5, 0.5]]}}, "values": {"formation_energy_eV_per_atom": -1.786, "energy_above_hull_meV_per_atom": 11, "cohesive_energy_eV_per_atom": 3.24, "band_gap_eV": 5.93, "gap_is_direct": true, "least_direct_gap_eV": 5.93, "density_g_per_cm3": 3.31, "volume_Å3_per_atom": 19.94, "magnetic_order": "none", "dimensions_of_bonding": 3, "is_polar": false, "nearest_neighbours_Å": {"Li–Cl": 2.63, "Li–Br": 2.69}, "neighbours": {"Li1": "1 Cl at 2.63 Å and 5 Br (2 at 2.69, 2 at 2.73 and 1 at 2.79 Å) [LiClBr₅ octahedron]", "Li2": "1 Cl at 2.63 Å and 5 Br (2 at 2.70, 2 at 2.73 and 1 at 2.80 Å) [LiClBr₅ octahedron]", "Br1": "6 Li (4 at 2.70 and 2 at 2.79 Å)", "Br2": "6 Li (2 at 2.69, 2 at 2.70 and 2 at 2.80 Å)", "Br3": "6 Li at 2.73 Å", "Cl": "6 Li at 2.63 Å"}, "shortest_distances_of_other_pairs_Å": {"Li–Li": 3.7}, "lowest_mixture_of_other_formulas": [{"formula": "LiBr", "space_group": "P6_3mc", "share_of_atoms": 0.833, "formation_energy_eV_per_atom": -1.743, "structure_is_from": "the Materials Project"}, {"formula": "LiCl", "space_group": "Fm-3m", "share_of_atoms": 0.167, "formation_energy_eV_per_atom": -2.071, "structure_is_from": "the Materials Project"}], "energy_above_that_mixture_meV_per_atom": 11}, "notes_on_the_results": {"notes": ["Through its 5 Br and 1 Cl, each Li shares edges with 12 Li, and corners with 6 Li (Li–Cl/Br–Li 177 to 180°).", "The LiBr in the mixture lies 7 meV per atom below its usual form, which is in space group Fm-3m (COD 9008664).", "The relaxed crystal is itself among the listed phases, one from Alexandria.", "No moments survive from a start with parallel spins.", "The band gap is direct, at Γ. The valence bands are as high at the zone-boundary point k = (0, 1, 0), to within 0.01 eV. Here k is in the reciprocal axes of the conventional cell."]}, "run_times": {"relaxation_and_ground_state": ["The learned potential PET-MAD, first guess at the structure, which DFT may not use (12 atoms): 11 s on 4 vCPUs (Intel Xeon).", "r²SCAN single point, 2 runs (12 atoms): 8 s (36 k-points, spin-polarised) and 9 s (192 k-points) on 4 vCPUs (Intel Xeon).", "r²SCAN relaxation (12 atoms, 36 k-points, 4 steps): 6 s on 4 vCPUs (Intel Xeon).", "r²SCAN single point with band energies (12 atoms, 36 k-points, bands at 97 k-points): 8 s on 16 vCPUs (Intel Xeon).", "r²SCAN single point with band energies (12 atoms, 36 k-points, bands at 18 k-points): 6 s on 4 vCPUs (Intel Xeon).", "Together these used 4.8 vCPU-minutes."]}}